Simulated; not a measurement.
{"formula": "RhCuGa2", "space_group": "Cmme", "property": "surface energy and work function", "of": {"face": "(1 1 0)", "termination": "RhCuGa2, with RhCuGa2 at 2.16 Å beneath it as cut"}, "method": {"name": "r²SCAN on a slab", "program": "dft", "known_error": "In our r²SCAN tests, work functions were 0.2 eV too low on average and up to 0.7 (37 faces of 16 crystals), and five elements' mean surface energies within 21% of measurement; compounds' are untested."}, "notes": ["The surface stress is rough: in our test on one face of a metal, it went from 0.8 to 1.9 N/m with the mesh and the thickness.", "The cut breaks 16.1 Rh–Ga (2.59 to 2.65 Å), 12.1 Ga–Ga (2.55 to 2.94 Å), 8.1 Cu–Ga (2.57 Å), 8.1 Rh–Cu (2.91 Å) and 4.0 Cu–Cu (2.55 Å) bonds per nm², for the two new faces together.", "The slab is bare and stoichiometric. A learned potential (PET-OMat) chose its cut and starting positions, from which r²SCAN relaxed it. A reconstruction may have been missed, and no other thickness was tried."], "structure": {"cell": {"a": 5.092, "b": 8.175, "c": 5.157}, "sites": [["Rh", "4g", 0, 0.25, 0.3174], ["Cu", "4a", 0.25, 0, 0], ["Ga", "4b", 0.25, 0, 0.5], ["Ga", "4g", 0, 0.25, 0.8266]], "relaxed_in": "r²SCAN", "starting_structure": "a calculated one, made by putting other elements into a structure from the Materials Project or the Crystallography Open Database and relaxing it with the learned potential PET-OMat", "slab": {"atoms": 24, "thickness_A": 13.0, "surface_cell": {"a": 4.82, "b": 5.16, "gamma": 90.0}}}, "values": {"surface_energy_J_per_m2": 1.26, "work_function_eV": 4.73, "tensile_surface_stress_averaged_over_directions_N_per_m": 3.0, "outer_atoms_move_out_from_slab_middle_A": {"Rh": -0.18, "Cu": -0.06, "Ga": {"least": 0.05, "greatest": 0.23}}}, "ground_state": {"method": "r²SCAN", "program": "dft", "energy_above_hull_meV_per_atom": 0, "magnetic_order": "none"}, "run_times": {"this_property": ["The learned potential PET-OMat, first guess at the structure, which DFT may not use (8 atoms): 8 s on 4 vCPUs (Intel Xeon).", "The learned potential PET-OMat, screening and relaxations of candidate slabs, 3 runs (at most 112 atoms): from 17 s (1 face) to 2.4 min (13 faces) on 16 vCPUs, summing to 3.2 min.", "r²SCAN relaxation in a fixed cell, 5 runs (cell with vacuum): from 29 s to 72 s (both of those: 24 atoms, 56 k-points, 5 steps) on 16 vCPUs, summing to 4.3 min.", "r²SCAN single point, 9 runs: from 8 s (8 atoms, 1,872 k-points) to 2.9 min (48 atoms, 77 k-points, cell with vacuum) on 16 vCPUs, summing to 6.2 min.", "Together these used 3.7 vCPU-hours.", "These runs were for 5 cuts of its faces together."]}}